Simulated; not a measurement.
{"material": "amorphous In₅₈Sn₄₂ oxide", "nominal_atomic_percent": {"In": 21.4, "O": 63.1, "Sn": 15.5}, "how_its_cells_were_made": "The learned potential PET-MAD-S 1.6 cooled 6 melts of about 102 atoms (starting temperature 3400 to 4100 K) at 78 to 230 K/ps, with its pressure corrected to DFT's, to 45% of their starting temperature, and then to 300 K in a few ps. VASP, in r²SCAN+rVV10 without spin, then relaxed each glass's atoms and volume at 0 K. Springs kept the hot anions from pairing. So fast a quench leaves more disorder than a real glass has, and the composition may really crystallise or unmix.", "cell": "Number 1 of 6. One cell's values scatter about the glass's.", "atoms_in_the_cell": {"In": 22, "O": 65, "Sn": 16}, "structure": {"method": "A learned potential's quench, last relaxed in r²SCAN+rVV10 by our DFT code.", "cubic_cell_side_angstrom": 10.982, "positions_angstrom": {"In": [[4.11, 1.66, 2.89], [0.31, 6.56, 3.31], [5.95, 6.32, 0.84], [0.63, 5.41, 10.24], [1.76, 2.73, 8.74], [4.23, 5.03, 8.89], [9.31, 2.47, 10.23], [10.16, 1.25, 7.25], [10.57, 8.42, 8.82], [7.77, 3.86, 6.93], [2.48, 10.65, 7.77], [7.9, 9.24, 6.78], [0.97, 2.91, 1.74], [4.13, 7.55, 3.07], [3.18, 5.11, 1.08], [6.17, 2.91, 0.46], [1.09, 1.5, 4.68], [6.24, 10.18, 2.46], [4.28, 0.1, 10.39], [0.66, 0.11, 10.42], [7.89, 6.12, 9.29], [7.46, 9.07, 10.25]], "O": [[7.61, 5.63, 2.64], [2.35, 6.03, 2.99], [1.27, 1.34, 6.84], [6.83, 10.98, 6.66], [6.61, 6.22, 4.98], [10.87, 1.7, 9.18], [3.14, 9.3, 6.31], [3.64, 6.61, 7.58], [5.91, 8.5, 6.93], [4.94, 0.46, 1.35], [9.99, 1.56, 4.11], [2.71, 6.04, 10.09], [0.04, 5.35, 1.56], [7.33, 4.76, 0.08], [7.91, 9.63, 1.18], [3.55, 9.33, 9.34], [9.98, 9.74, 10.55], [10.05, 5.49, 4.81], [6.23, 10.49, 9.5], [9.21, 3.38, 2.29], [1.72, 3.66, 10.92], [10.02, 10.22, 2.75], [0.73, 7.94, 4.86], [6.35, 7.31, 10.06], [9.97, 3.26, 6.34], [4.73, 0.9, 4.77], [6.11, 2.67, 7.04], [3.47, 3.44, 7.78], [6.18, 5.4, 7.85], [7.68, 3.66, 4.84], [5.79, 2.94, 2.51], [9.74, 10.38, 6.4], [0.73, 3.55, 3.76], [0.69, 10.07, 8.52], [7.44, 0.64, 3.26], [8.98, 7.03, 0.16], [7.92, 1.69, 0.51], [5.34, 1.97, 9.78], [2.5, 0.97, 9.6], [8.3, 2.01, 8.33], [6.15, 9.22, 4.39], [4.92, 5.58, 2.56], [1.13, 10.43, 4.47], [4.67, 4.24, 5.07], [3.83, 7.38, 0.97], [2.8, 2.6, 4.99], [1.7, 5.43, 5.74], [6.19, 7.94, 2.26], [10.63, 1.43, 0.93], [4.37, 0.6, 7.34], [0.73, 4.49, 8.34], [3.65, 9.55, 3.16], [0.66, 7.54, 10.37], [8.52, 8.27, 8.54], [3.03, 3.49, 2.43], [4.82, 4.57, 10.86], [8.74, 8.33, 5.13], [9.72, 4.48, 10.34], [2.02, 1.07, 2.58], [0.75, 8.35, 2.07], [9.36, 7.49, 2.82], [0.52, 7.13, 7.41], [2.14, 9.97, 0.54], [8.95, 5.45, 7.63], [3.88, 7.0, 5.05]], "Sn": [[4.34, 2.42, 6.23], [1.84, 10.0, 2.57], [9.8, 8.7, 1.28], [6.41, 1.11, 8.3], [9.01, 1.1, 2.26], [7.54, 7.5, 3.72], [10.83, 5.26, 6.74], [2.61, 8.1, 10.56], [5.32, 6.67, 6.47], [6.21, 4.49, 3.71], [5.06, 10.13, 5.83], [9.65, 3.57, 4.27], [2.23, 7.41, 6.23], [2.7, 4.48, 4.25], [10.37, 9.48, 4.67], [9.03, 5.19, 1.2]]}}, "density": {"method": "The volume that VASP's r²SCAN+rVV10 gave after the learned potential's quench.", "known_error": "It was 4% from the measured density (root mean square) in 45 oxide glasses and dense films.", "g_per_cm3": 6.85}, "thermal_conductivity": {"method": "Calculated by the harmonic theory of Allen and Feldman, in r²SCAN+rVV10 without spin, by our plane-wave PAW DFT code. That relaxed the cell's atoms again at its volume, to 0.003 eV/Å, and found its force constants by perturbation theory, at 500 eV and Γ. They were interpolated to 4×4×4 wavevectors, with the long-ranged forces of the Born charges. A mode's diffusivity sums its couplings to the others by the heat flux, and we gave that sum's delta function a Gaussian's standard deviation of 1 meV, which is four spacings of the lower half of the modes. The modes have Bose–Einstein statistics, and the structure is frozen at every temperature. Anharmonicity, the long free paths of sound waves, any electrons' heat and a film's interfaces are left out.", "known_error": "It usually reads low, and it failed its check on films. For about 55 bulk oxide glasses at room temperature, it gave a median 0.8 of the measured value, and 0.65 to 1.1 for eight in ten. About a quarter of those were measured as diffusivities, which we multiplied by our own heat capacities. For 19 oxide and nitride films the median was 0.8 too, but that range was 0.5 to 1.6, and it predicted the changes between one laboratory's films no better than assuming none. In–Zn and In–Ga–Zn oxides read 0.45 to 0.75, and no oxide of Hf or Zr could be checked. Other temperatures are nearly unchecked, and the cold values can be much lower still, as Si₃N₄'s was at 100 K.", "at_300_k_w_per_m_k": 0.816, "along_x_y_and_z_at_300_k_w_per_m_k": [0.835, 0.796, 0.816], "by_temperature_w_per_m_k": {"100 K": 0.446, "150 K": 0.592, "200 K": 0.695, "250 K": 0.766, "300 K": 0.816, "400 K": 0.875, "500 K": 0.908, "600 K": 0.927}}, "dielectric_response": {"method": "Perturbation theory in r²SCAN+rVV10 by our DFT code, on a shifted 2×2×2 mesh, with the ions' part from the harmonic modes at Γ. One soft mode can dominate that part in a cell.", "known_error": "These weren't themselves checked against measurements. In 356 oxide cells both constants were a median 2% above those of a method in VASP, whose static constant erred by about 25% against measured oxides. That one was 1.6 to 1.8 times too high for five of nine films with much La or Zr, and only 0.4 to 0.6 of the four highest measured constants, those of Nb₂O₅, SrTa₂O₆, LaLuO₃ and a bismuth borate.", "electronic_dielectric_constant": 4.51, "static_dielectric_constant": 16.8, "mean_born_charges_e": {"In": 3.33, "O": -2.13, "Sn": 4.09}}, "notes_on_the_results": {"remarks": ["1 of the 6 melts showed Bragg peaks at first, and ended amorphous only when cooled again, faster."]}, "run_times": ["r²SCAN+rVV10 relaxation, perturbation theory with a field and Allen–Feldman sums in our DFT code (103 atoms): 789 s on 16 vCPUs (AMD EPYC)."]}